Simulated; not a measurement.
{"formula": "RuRh2Au", "space_group": "P4/mmm", "property": "relaxed structure and formation energy", "method": {"name": "r²SCAN", "program": "our DFT code", "known_error": "On alloys and other crystals with few anions or none in our tests, it missed measured formation enthalpies by 0.05 eV per atom and volumes by 1.5% on average. Its competing phases and elements may have used any of our builds. Put on one zero, their energies agreed within 0.13 meV per atom in nine of ten, but about one magnetic run in fifty ended in another state."}, "notes": ["A learned potential took the relaxation's first steps, and DFT finished it. No distortion of lower symmetry was looked for, except any that an order of spins or orbitals brings, so the crystal may be unstable against one.", "The values with spin–orbit coupling rest on a further run, with no atom moved. All the others leave it out. In our tests on six compounds, our DFT code and VASP differed by 0.01 eV per atom on average in the coupling's effect on the formation energy.", "The hull is built from a list of measured and predicted phases of these elements, in the same method. Most of those were relaxed by a learned potential and then loosely by DFT, which in a few left the potential's cell as it was.", "In our tests the cohesive energies of 22 transition metals missed by 0.4 eV per atom on average, and a compound carries its elements' errors in proportion.", "The states at the Fermi level are averaged over about 0.1 eV.", "The formation energy is relative to hcp Ru, fcc Rh and fcc Au.", "Our list of phases has no other structure of this formula, so none was compared."], "structure": {"cell": {"a": 2.732, "c": 7.825}, "sites": [["Ru", "1a", 0, 0, 0], ["Rh", "2h", 0.5, 0.5, 0.2294], ["Au", "1b", 0, 0, 0.5]], "relaxed_in": "r²SCAN", "before_relaxation": {"source": "a calculated one from the Alexandria database", "space_group": "P4/mmm", "cell": {"a": 2.761, "c": 7.901}, "sites": [["Ru", "1a", 0, 0, 0], ["Rh", "2h", 0.5, 0.5, 0.2299], ["Au", "1b", 0, 0, 0.5]]}}, "values": {"formation_energy_eV_per_atom": 0.073, "energy_above_hull_meV_per_atom": 78, "cohesive_energy_eV_per_atom": 5.08, "band_gap_eV": 0.0, "states_at_fermi_level_per_eV_per_atom": 0.87, "unenhanced_sommerfeld_coefficient_mJ_per_K2_per_mol_of_atoms": 2.05, "density_g_per_cm3": 14.33, "volume_Å3_per_atom": 14.59, "magnetic_order": "none", "formation_energy_with_spin_orbit_eV_per_atom": 0.063, "band_gap_with_spin_orbit_eV": 0.0, "states_at_fermi_level_with_spin_orbit_per_eV_per_atom": 0.87, "dimensions_of_bonding": 3, "is_polar": false, "nearest_neighbours_Å": {"Ru–Rh": 2.64, "Au–Au": 2.73}, "neighbours": {"Ru": "8 Rh at 2.64 Å and 4 Ru at 2.73 Å [cuboctahedron]", "Rh": "4 Ru at 2.64 Å, 4 Rh at 2.73 Å and 4 Au at 2.87 Å [cuboctahedron]", "Au": "4 Au at 2.73 Å and 8 Rh at 2.87 Å [cuboctahedron]"}, "shortest_distances_of_other_pairs_Å": {"Ru–Au": 3.91}, "lowest_mixture_of_other_formulas": [{"formula": "RuRh", "space_group": "P-3m1", "share_of_atoms": 0.429, "formation_energy_eV_per_atom": -0.008, "structure_is_from": "Alexandria"}, {"formula": "RuRh8", "space_group": "I4/mmm", "share_of_atoms": 0.321, "formation_energy_eV_per_atom": -0.002, "structure_is_from": "Alexandria"}, {"formula": "Au", "share_of_atoms": 0.25}], "energy_above_that_mixture_meV_per_atom": 78}, "notes_on_the_results": {"notes": ["No lower state came from starting with parallel or opposed spins."]}, "run_times": {"relaxation_and_ground_state": ["The learned potential PET-MAD, first guess at the structure, which DFT may not use (4 atoms): 12 s on 4 vCPUs (AMD EPYC).", "Our DFT code, r²SCAN single point, 16 runs: from 7 s (4 atoms, 588 k-points, light settings) to 32 s (8 atoms, 294 k-points, spin-polarised, light settings) on 4 vCPUs, summing to 4.5 min.", "Our DFT code, r²SCAN relaxation (4 atoms, 600 k-points, 5 steps): 14 s on 4 vCPUs (Intel Xeon).", "Our DFT code, r²SCAN relaxation (4 atoms, 3,468 k-points, 5 steps): 17 s on 16 vCPUs (Intel Xeon).", "Our DFT code, r²SCAN single point with band energies (4 atoms, 726 k-points, bands at 333 k-points): 13 s on 4 vCPUs (Intel Xeon).", "Our DFT code, r²SCAN single point with density of states (4 atoms, 2,250 k-points): 13 s on 4 vCPUs (AMD EPYC).", "Our DFT code, r²SCAN+SOC single point with density of states (4 atoms, 2,250 k-points): 36 s on 16 vCPUs (Intel Xeon).", "Together these used 35 vCPU-minutes."]}}